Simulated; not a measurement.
{"formula": "RbSrF3", "space_group": "P4/mbm", "property": "orbital make-up of the electronic states", "method": {"name": "r²SCAN, with Löwdin's projections of the states", "program": "our DFT code", "known_error": "In our tests on 61 crystals, our DFT code and VASP agreed within 0.05 eV on a centre and 1 point on a share nine times in ten, but another choice of orbitals often changes a share by 10 to 60% of itself, and typically moves a centre by 0.1 eV, or by 0.3 for an early metal's d and 0.7 for a metal's p."}, "notes": ["Our DFT code projects the states on free atoms' orbitals, made orthogonal by Löwdin's method, and our own script averages over energy, so counts and shares are approximate.", "A shell's centre is the mean energy of the middle 80% of its filled states, over all its element's atoms, and its marks are the means around their 10% and 90% points. Its count includes its share of the bonds, so a formally empty shell has one too.", "What a shell has below the lowest energy that is counted, as in the 2s bands of N, O and F, is left out, so its count can be short.", "Energies are from the valence-band top, and states are counted down to −12 eV, or −17 for Rb 4p. A shell may have gaps between its marks, so its centre is a mean and needn't be a level. Weight in a distant band can pull a mark far out, and the centre too.", "The shares of the highest filled and the lowest empty state are means over any states that are degenerate with them. Those within 0.3 eV can differ, since a flatter band nearby can outweigh that state.", "The empty d shell of Sr is projected on for the shares, and not for the counts.", "The d shell of Sr is wide enough to take in part of the neighbours' states, so its weight in the filled states can be too high.", "These states are calculated without spin–orbit coupling, which would split Rb 4p.", "The remaining notes are on the crystal's structure and ground state.", "The gap of a halide in r²SCAN is typically 25 to 35% too narrow, by our tests."], "caution": "Some of these results are doubtful; see the notes after them.", "values": {"filled_shells": {"Rb 4p": {"electrons_per_atom": 6.0, "centre_eV": -7.2, "lower_mark_eV": -7.3, "upper_mark_eV": -7.1}, "F 2p": {"electrons_per_atom": 5.8, "centre_eV": -0.49, "lower_mark_eV": -1.0, "upper_mark_eV": -0.1}}, "shares_within_0.3_eV_of_the_valence_band_top_percent": {"F 2p": 97, "Sr 4d": 1, "the rest": 2}, "shares_within_0.3_eV_of_the_conduction_band_bottom_percent": {"F 2p": 1, "Sr 4d": 1, "the rest": 98}, "shares_of_the_highest_filled_state_percent": {"F 2p": 98, "the rest": 2}, "shares_of_the_lowest_empty_state_percent": {"the rest": 100}}, "structure": {"cell": {"a": 6.504, "c": 4.773}, "sites": [["Rb", "2c", 0, 0.5, 0.5], ["Sr", "2a", 0, 0, 0], ["F", "2b", 0, 0, 0.5], ["F", "4g", 0.1785, 0.6785, 0]], "relaxed_in": "r²SCAN", "starting_structure": "a calculated one from the Alexandria database"}, "ground_state": {"method": "r²SCAN", "program": "our DFT code", "energy_above_hull_meV_per_atom": 51, "magnetic_order": "none"}, "notes_on_the_results": {"notes": ["The highest energy at which Rb 4p holds most of the states is −7.10 eV, and the next band begins 5.80 eV above that.", "The rest of the states lies in shells that aren't named, such as most elements' outer s, or in no orbital, as between the atoms. At the conduction-band bottom it is so large that the named shells are a poor description. Most metals' empty p shells aren't projected on, so their neighbours' counts and shares take in part of that weight.", "The remaining notes are on the crystal's structure and ground state.", "Another structure of this formula, one from OQMD in space group Pnma, lies 9 meV per atom below the crystal."]}, "run_times": {"this_property": ["Our DFT code, r²SCAN single point with density of states, 2 runs (10 atoms, 96 k-points, 972-point k-mesh for the density of states): 7 to 12 s each on 16 vCPUs (Intel Xeon).", "Of these, the runs added for the analysis of the shells (methods run: r²SCAN) used 1.9 vCPU-minutes.", "Of these, the runs added for the analysis of the band edges (methods run: r²SCAN) used 3.2 vCPU-minutes.", "A calculation may also rest on runs that weren't added for it."]}}